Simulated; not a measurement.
{"series": "The ions of HfF₃₋ₙ(OH)ₙ, in the gas", "what_changes": "the number of F ligands that OH replaces, n", "about": "These values are gathered from the members' own records, and the series may have further members that aren't given here. A pair of members is compared in the methods that have both. The methods disagree on it if two put it in opposite orders, each by more than any stated margin, and it's otherwise too close to tell if one is within that margin. Signs are counted likewise. A percentage is null where the mean size is within the margin. Agreement between methods doesn't show that they're right.", "quantities": [{"quantity": "the vertical ionisation energy, in eV", "methods_and_checks": ["Single points in PySCF, in a triple-zeta basis with diffuse functions (quadruple zeta for CCSD(T)), on ωB97X-D3(BJ) structures, with a shared spin–orbit shift and, unless the value is vertical, zero-point energy. A member may never have been made. The check that follows covers only the members that are marked as within it. On 24 measured vertical ionisation energies of transition metals' compounds (d⁰ and d¹⁰ halides and oxides, metallocenes and two carbonyls), ωB97M-V is off by a mean of 0.22 eV (2.3%), which passes the limit of 5% that was set beforehand, as do its trends."], "members": [{"member": "HfF3", "ωB97M-V": 8.34, "PBE0-D3(BJ)": 8.46, "r²SCAN-D4": 8.49, "B2GP-PLYP-D3(BJ)": 8.38, "CCSD(T)": 8.32}, {"member": "HfF2(OH)", "ωB97M-V": 7.71, "PBE0-D3(BJ)": 7.82, "r²SCAN-D4": 7.87, "B2GP-PLYP-D3(BJ)": 7.75, "CCSD(T)": 7.71}, {"member": "HfF(OH)2", "ωB97M-V": 7.14, "PBE0-D3(BJ)": 7.24, "r²SCAN-D4": 7.3, "B2GP-PLYP-D3(BJ)": 7.17, "CCSD(T)": 7.15}, {"member": "Hf(OH)3", "ωB97M-V": 6.6, "PBE0-D3(BJ)": 6.7, "r²SCAN-D4": 6.76, "B2GP-PLYP-D3(BJ)": 6.62, "CCSD(T)": 6.62}], "agreement": {"margin": 0.05, "all methods": {"on_each_member's_sign": {"agree": 4, "disagree": 0}, "on_each_pair's_order": {"agree": 6, "disagree": 0}}, "PBE0-D3(BJ) against ωB97M-V": {"on_each_member's_sign": {"agree": 4, "disagree": 0}, "on_each_pair's_order": {"agree": 6, "disagree": 0}, "mean_difference": 0.108, "mean_absolute_difference_as_percent_of_the_mean_size": 1.4, "mean_absolute_difference_in_changes_between_members_as_percent_of_their_mean_size": 1.2}, "r²SCAN-D4 against ωB97M-V": {"on_each_member's_sign": {"agree": 4, "disagree": 0}, "on_each_pair's_order": {"agree": 6, "disagree": 0}, "mean_difference": 0.158, "mean_absolute_difference_as_percent_of_the_mean_size": 2.1, "mean_absolute_difference_in_changes_between_members_as_percent_of_their_mean_size": 0.5}, "B2GP-PLYP-D3(BJ) against ωB97M-V": {"on_each_member's_sign": {"agree": 4, "disagree": 0}, "on_each_pair's_order": {"agree": 6, "disagree": 0}, "mean_difference": 0.0325, "mean_absolute_difference_as_percent_of_the_mean_size": 0.4, "mean_absolute_difference_in_changes_between_members_as_percent_of_their_mean_size": 1.2}, "CCSD(T) against ωB97M-V": {"on_each_member's_sign": {"agree": 4, "disagree": 0}, "on_each_pair's_order": {"agree": 6, "disagree": 0}, "mean_difference": 0.0025, "mean_absolute_difference_as_percent_of_the_mean_size": 0.2, "mean_absolute_difference_in_changes_between_members_as_percent_of_their_mean_size": 2.2}}}, {"quantity": "the adiabatic ionisation energy, in eV", "methods_and_checks": ["Single points in PySCF, in a triple-zeta basis with diffuse functions (quadruple zeta for CCSD(T)), on ωB97X-D3(BJ) structures, with a shared spin–orbit shift and, unless the value is vertical, zero-point energy. A member may never have been made. Each ion has the lowest form that any start reached. Other isomers weren't searched for, and may lie lower. The check that follows covers only the members that are marked as within it. On 23 measured adiabatic ionisation energies of transition metals' compounds (small oxides, carbonyls, Cp compounds and three monofluorides), ωB97M-V is off by a mean of 0.22 eV (2.9%), which passes the limit of 5% that was set beforehand, as do its trends."], "members": [{"member": "HfF3", "ωB97M-V": 7.99, "PBE0-D3(BJ)": 8.05, "r²SCAN-D4": 8.05, "B2GP-PLYP-D3(BJ)": 8.05, "CCSD(T)": 8.03}, {"member": "HfF2(OH)", "ωB97M-V": 7.4, "PBE0-D3(BJ)": 7.45, "r²SCAN-D4": 7.46, "B2GP-PLYP-D3(BJ)": 7.46, "CCSD(T)": 7.45}, {"member": "HfF(OH)2", "ωB97M-V": 6.87, "PBE0-D3(BJ)": 6.91, "r²SCAN-D4": 6.93, "B2GP-PLYP-D3(BJ)": 6.91, "CCSD(T)": 6.93}, {"member": "Hf(OH)3", "ωB97M-V": 6.38, "PBE0-D3(BJ)": 6.42, "r²SCAN-D4": 6.46, "B2GP-PLYP-D3(BJ)": 6.42, "CCSD(T)": 6.45}], "agreement": {"margin": 0.05, "all methods": {"on_each_member's_sign": {"agree": 4, "disagree": 0}, "on_each_pair's_order": {"agree": 6, "disagree": 0}}, "PBE0-D3(BJ) against ωB97M-V": {"on_each_member's_sign": {"agree": 4, "disagree": 0}, "on_each_pair's_order": {"agree": 6, "disagree": 0}, "mean_difference": 0.0475, "mean_absolute_difference_as_percent_of_the_mean_size": 0.7, "mean_absolute_difference_in_changes_between_members_as_percent_of_their_mean_size": 1.3}, "r²SCAN-D4 against ωB97M-V": {"on_each_member's_sign": {"agree": 4, "disagree": 0}, "on_each_pair's_order": {"agree": 6, "disagree": 0}, "mean_difference": 0.065, "mean_absolute_difference_as_percent_of_the_mean_size": 0.9, "mean_absolute_difference_in_changes_between_members_as_percent_of_their_mean_size": 1.1}, "B2GP-PLYP-D3(BJ) against ωB97M-V": {"on_each_member's_sign": {"agree": 4, "disagree": 0}, "on_each_pair's_order": {"agree": 6, "disagree": 0}, "mean_difference": 0.05, "mean_absolute_difference_as_percent_of_the_mean_size": 0.7, "mean_absolute_difference_in_changes_between_members_as_percent_of_their_mean_size": 1.5}, "CCSD(T) against ωB97M-V": {"on_each_member's_sign": {"agree": 4, "disagree": 0}, "on_each_pair's_order": {"agree": 6, "disagree": 0}, "mean_difference": 0.055, "mean_absolute_difference_as_percent_of_the_mean_size": 0.8, "mean_absolute_difference_in_changes_between_members_as_percent_of_their_mean_size": 1.9}}}, {"quantity": "the adiabatic electron affinity, in eV", "methods_and_checks": ["Single points in PySCF, in a triple-zeta basis with diffuse functions (quadruple zeta for CCSD(T)), on ωB97X-D3(BJ) structures, with a shared spin–orbit shift and, unless the value is vertical, zero-point energy. A member may never have been made. Each ion has the lowest form that any start reached. Other isomers weren't searched for, and may lie lower. The check that follows covers only the members that are marked as within it. On 36 measured adiabatic electron affinities of transition metals' compounds (mostly oxides and carbonyls, with only two halides), ωB97M-V is off by a mean of 0.20 eV (9.8%), which passes the limit of 12% that was set beforehand, as do its trends."], "members": [{"member": "HfF3", "ωB97M-V": 1.24, "PBE0-D3(BJ)": 1.12, "r²SCAN-D4": 1.02, "B2GP-PLYP-D3(BJ)": 1.23, "CCSD(T)": 1.33}, {"member": "HfF2(OH)", "ωB97M-V": 0.94, "PBE0-D3(BJ)": 0.86, "r²SCAN-D4": 0.77, "B2GP-PLYP-D3(BJ)": 0.95, "CCSD(T)": 1.04}, {"member": "HfF(OH)2", "ωB97M-V": 0.68, "PBE0-D3(BJ)": 0.63, "r²SCAN-D4": 0.55, "B2GP-PLYP-D3(BJ)": 0.69, "CCSD(T)": 0.77}, {"member": "Hf(OH)3", "ωB97M-V": 0.44, "PBE0-D3(BJ)": 0.42, "r²SCAN-D4": 0.34, "B2GP-PLYP-D3(BJ)": 0.46, "CCSD(T)": 0.54}], "agreement": {"margin": 0.05, "all methods": {"on_each_member's_sign": {"agree": 4, "disagree": 0}, "on_each_pair's_order": {"agree": 6, "disagree": 0}}, "PBE0-D3(BJ) against ωB97M-V": {"on_each_member's_sign": {"agree": 4, "disagree": 0}, "on_each_pair's_order": {"agree": 6, "disagree": 0}, "mean_difference": -0.0675, "mean_absolute_difference_as_percent_of_the_mean_size": 8.2, "mean_absolute_difference_in_changes_between_members_as_percent_of_their_mean_size": 12.4}, "r²SCAN-D4 against ωB97M-V": {"on_each_member's_sign": {"agree": 4, "disagree": 0}, "on_each_pair's_order": {"agree": 6, "disagree": 0}, "mean_difference": -0.155, "mean_absolute_difference_as_percent_of_the_mean_size": 18.8, "mean_absolute_difference_in_changes_between_members_as_percent_of_their_mean_size": 15.0}, "B2GP-PLYP-D3(BJ) against ωB97M-V": {"on_each_member's_sign": {"agree": 4, "disagree": 0}, "on_each_pair's_order": {"agree": 6, "disagree": 0}, "mean_difference": 0.0075, "mean_absolute_difference_as_percent_of_the_mean_size": 1.5, "mean_absolute_difference_in_changes_between_members_as_percent_of_their_mean_size": 3.4}, "CCSD(T) against ωB97M-V": {"on_each_member's_sign": {"agree": 4, "disagree": 0}, "on_each_pair's_order": {"agree": 6, "disagree": 0}, "mean_difference": 0.095, "mean_absolute_difference_as_percent_of_the_mean_size": 11.5, "mean_absolute_difference_in_changes_between_members_as_percent_of_their_mean_size": 1.5}}}, {"quantity": "the peak of the total cross section for ionisation by electrons, in Å²", "methods_and_checks": ["The binary-encounter-Bethe (BEB) model, on PySCF's Hartree–Fock orbitals with its threshold moved to DFT's ionisation energy, or on G₀W₀'s levels from ωB97X-D3(BJ). Both have core potentials beyond Ne. On 1 measured peak cross section of a transition metal's compound, BEB on Hartree–Fock's levels is off by 0.30 Å² (2.0%), but that is too few to judge."], "members": [{"member": "HfF3", "BEB on Hartree–Fock's levels": 6.42, "BEB on G₀W₀'s levels": 7.66}, {"member": "HfF2(OH)", "BEB on Hartree–Fock's levels": 7.4, "BEB on G₀W₀'s levels": 8.76}, {"member": "HfF(OH)2", "BEB on Hartree–Fock's levels": 8.5, "BEB on G₀W₀'s levels": 10.0}, {"member": "Hf(OH)3", "BEB on Hartree–Fock's levels": 9.74, "BEB on G₀W₀'s levels": 11.4}], "agreement": {"BEB on G₀W₀'s levels against BEB on Hartree–Fock's levels": {"on_each_member's_sign": {"agree": 4, "disagree": 0}, "on_each_pair's_order": {"agree": 6, "disagree": 0}, "mean_difference": 1.44, "mean_absolute_difference_as_percent_of_the_mean_size": 18.0, "mean_absolute_difference_in_changes_between_members_as_percent_of_their_mean_size": 12.7}}}, {"quantity": "the mean static electronic polarisability, in Å³", "methods_and_checks": ["ωB97M-V without its VV10 term, in PySCF, with all electrons in x2c-TZVPPall and diffuse functions. The polarisability is the electronic part alone, from the dipole in small static fields. The check that follows covers only the members that are marked as within it. On 16 measured polarisabilities (of hydrides, halides, three metallocenes and OsO4), ωB97M-V is off by a mean of 0.31 Å³ (3.6%), which passes the limit of 6% that was set beforehand, as do its trends."], "members": [{"member": "HfF3", "ωB97M-V": 6.78}, {"member": "HfF2(OH)", "ωB97M-V": 7.67}, {"member": "HfF(OH)2", "ωB97M-V": 8.6}, {"member": "Hf(OH)3", "ωB97M-V": 9.58}]}]}